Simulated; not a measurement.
{"formula": "Tl2SnS3", "space_group": "C2/m", "property": "the gap's shift by zero-point motion and by warming, and its slope", "method": {"name": "the gap with temperature, starting from the crystal as relaxed in r²SCAN+rVV10", "program": "VASP 6.6.1; our DFT code; the learned potential PET-OMAD; the learned potential PET-MAD", "settings": {"functional": "r2SCAN"}, "run_in": "r²SCAN", "in_general": "Second-order perturbation theory (Allen, Heine and Cardona, non-adiabatic) shifts the ground state's band edges by PBEsol's or r²SCAN's harmonic phonons, corrected for long polar waves. Thermal expansion comes from a learned potential, which relaxes the crystal itself, and its effect from the ground state's method. Anharmonicity, spin–orbit coupling and excitons are omitted. PBE's zero-point shifts mostly lie within 25% of measured ones (Miglio and others, 2020), and slopes are usually too gentle. A run that names no functional takes r²SCAN where the tool allows that for the crystal, and otherwise PBEsol. In our tests on 15 crystals, r²SCAN's zero-point shifts were 40% over measured ones at the median. PBEsol's shifts are ABINIT's or Quantum ESPRESSO 7.5's, with our own pseudopotentials. r²SCAN's are VASP's, from displaced supercells. Our scripts join the sums and work out α, the expansion, supercells' force constants and, outside ABINIT, the longest waves."}, "values": {"zero-point_shift_of_the_gap_with_r²SCAN's_phonons_in_meV": null, "shift_of_the_gap_at_300_K_from_the_static_crystal's_with_r²SCAN's_phonons_in_meV": null, "change_of_the_gap_with_temperature_near_300_K_with_r²SCAN's_phonons_in_meV/K": null, "change_of_the_gap_with_temperature_near_300_K_at_a_fixed_lattice_with_r²SCAN's_phonons_in_meV/K": null, "zero-point_shift_of_the_gap_at_a_fixed_lattice_with_r²SCAN's_phonons_in_meV": null, "shift_of_the_gap_at_300_K_at_a_fixed_lattice_with_r²SCAN's_phonons_in_meV": null, "band_gap_at_300_K_with_r²SCAN's_phonons_in_eV": null, "Fröhlich_coupling_α_of_the_more_strongly_coupled_carrier_with_r²SCAN's_phonons": null}, "structure": {"cell": {"a": 22.97, "b": 3.851, "c": 7.376, "beta": 93.69}, "sites": [["Tl", "4i", 0.0076, 0, 0.2535], ["Tl", "4i", 0.1614, 0, 0.7854], ["Sn", "4i", 0.3496, 0, 0.7224], ["S", "4i", 0.2172, 0, 0.2815], ["S", "4i", 0.4099, 0, 0.4742], ["S", "4i", 0.4139, 0, 0.9874]], "relaxed_in": "r²SCAN+rVV10", "starting_structure": "a measured one from the Crystallography Open Database"}, "notes_on_the_results": {"notes": ["The gap with temperature, by the non-adiabatic theory of Allen, Heine and Cardona in VASP, with r²SCAN's electrons and harmonic phonons in the ground state's own cell: no result. In r²SCAN it has an imaginary phonon, of 1i meV, away from Γ, so there are no harmonic vibrations to average over. So soft a mode depends on the functional and the meshes, and needn't mean that the crystal distorts. That phonon's wave vector is (1, 0.333, 0), in the reciprocal axes of the printed cell."]}, "run_times": {"this_calculation": ["Our DFT code, r²SCAN single point (12 atoms, 80 k-points): 9 s on 4 vCPUs (AMD EPYC).", "Our DFT code, r²SCAN DFPT permittivity and Born charges with their ground state (12 atoms, 80 k-points, further k-points of its own for the field's response): 91 s on 16 vCPUs (AMD EPYC).", "The learned potential PET-OMAD, relaxation and elastic constants (12 atoms): 18 s on 4 vCPUs (AMD EPYC).", "The learned potential PET-MAD, relaxation, and quasi-harmonic phonons in supercells (12-atom unit cell): 2.7 min on 4 vCPUs (AMD EPYC)."]}}